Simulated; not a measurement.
{"formula": "Ga3AlP4", "space_group": "I-42m", "property": "barrier to an ion's migration", "of": {"ion": "Al", "charge": 3, "mechanism": "vacancy", "path": "the easiest"}, "method": {"name": "HSE06 in a supercell, on paths from nudged elastic bands in the learned potential PET-MAD", "program": "The DFT code, with UPET 0.3.1 and ASE 3.30 for the paths", "known_error": "In our tests on 21 barriers of charged defects in insulators, nearly all of them vacancies, HSE06 missed the measured one by 0.16 eV on average and was too low in 17, where r²SCAN missed by 0.13 eV; none of those had a charge of over 2, for which supercells err more; the highest of those barriers is about 2.7 eV."}, "notes": ["The barrier is the least energy, above the lowest form of one isolated vacancy, at which the hops that were found join into an endless path. The energy to make the vacancy, its binding to other defects, and zero-point motion are left out.", "The potential's own figures and the size corrections come from structures that the learned potential PET-MAD relaxed and DFT didn't. The potential was trained on r²SCAN, and has no notion of charge.", "Each energy has its own size correction, for the strain between the defect and its periodic copies, which the potential finds in a cell of 320 atoms. By a sum over point charges, the charge's interaction with its copies makes the barrier too high by about 4.9 eV divided by the static permittivity, which wasn't calculated.", "HSE06 samples the supercell's whole zone with one special k-point.", "The search follows a limited number of forms and hops, and can miss a lower path.", "Fixed settings of the search for hops, unless a run says otherwise: BFGS relaxes the defect's forms to 0.015 eV/Å or for 150 steps, whichever comes first. Each hop is first relaxed halfway along, in up to 5 of the roomiest ways past the atoms in between. Only hops that may bear on a barrier, and a few more, get a band, by one of those ways. Another way gets one only if its middle lies below that band's top, so a lower way can be missed. A band starts with 5 to 9 images between its ends, and has springs of 1 eV/Å² and the improved tangent. FIRE moves it to 0.3 eV/Å or for 25 steps, and then, with its top image climbing and looser limits for the others, to 0.04 eV/Å or for 80 steps. A band that passes a resting place is split there. A top image that hasn't settled is then moved on its own, by BFGS. A hop is given up if its ends relax to other places, if over 0.12 eV/Å is left on its top image, or if an atom jumps over 2.2 Å between images. In a larger cell BFGS relaxes each form and saddle to 0.01 eV/Å or for 110 steps, with a saddle kept from moving along its unstable mode, or along its band if none is found. It counts as lost there if its fastest atom's distance to one of its 4 nearest neighbours changes by over 0.3 Å. Any band still running 120 minutes into the search is stopped, and so is any relaxation at 180 minutes.", "Fixed settings of the denser bands in PET-MAD: up to 12 hops that still have no saddle, and may decide the easiest path or the barrier that was asked for, get such bands from two starts, and keep the lower. Those have 7 to 35 images between their ends, whatever number the run has set, and springs of 5 eV/Å². FIRE moves them whole for up to 250 steps, and only then do their top images climb, by BFGS. They are given up 220 minutes into the search, and in this potential the search's other two limits on time are 180 minutes longer than usual.", "Fixed settings of DFT's correction of a hop: it takes up to 10 quasi-Newton steps, which start from the potential's force constants and move no atom over 0.2 Å. They end once the next is predicted to change the energy by under 0.02 eV, or 0.06 after the last that is allowed, and that change is added. A saddle whose first forces reach 0.15 eV/Å (rms) is also tested by a step off it, if any step is left. HSE06 takes its own such steps after the semilocal functional's, from that one's geometry and force constants wherever it has settled the cell.", "The remaining notes are on the crystal's structure and ground state.", "The gap in r²SCAN is typically 20 to 30% too narrow, by our tests."], "caution": "Some of these results are doubtful; see the notes after them.", "structure": {"cell": {"a": 5.459, "c": 10.918}, "sites": [["Ga", "2a", 0, 0, 0], ["Ga", "4d", 0, 0.5, 0.25], ["Al", "2b", 0, 0, 0.5], ["P", "8i", 0.2503, 0.2503, 0.375]], "relaxed_in": "r²SCAN", "starting_structure": "a calculated one from the Alexandria database"}, "values": {"barrier_by_its_own_sites_alone_eV": 3.49, "path_crosses_the_crystal": "in the ab plane", "hops_calculated_in_DFT": [{"between": "two Al sites", "length_Å": 5.46, "direction": "along a", "saddle_above_the_lowest_form_eV": 3.49}], "neighbours_of_the_moving_ion": {"at_the_limiting_saddle": "2 P at 2.24 Å, 2 more P at 2.74 to 2.80 Å and 4 Ga at 2.99 Å", "nearest_other_atom_there": "P at 3.56 Å", "nearest_P_there_had_they_not_moved": "2.00 Å", "nearest_P_when_it_is_on_its_lattice_site": "4 at 2.37 Å"}, "size_correction_in_the_barrier_eV": -0.3, "by_the_learned_potential_alone": {"barrier_by_its_own_sites_alone_eV": 3.39, "energies_along_the_limiting_hop_without_size_correction_eV": [0.0, 0.16, 0.89, 2.76, 3.68, 3.51, 3.56, 3.68, 2.58, 0.44, 0.0], "limiting_hop_bows_by_Å": 0.0}}, "ground_state": {"method": "r²SCAN", "program": "dft", "energy_above_hull_meV_per_atom": 3, "magnetic_order": "none"}, "notes_on_the_results": {"notes": ["Only hops between Al's own sites were tried, and the limiting one is 5.46 Å long, while Ga has like sites 3.86 Å from them. A path by way of those is probably lower, so this needn't be Al's real barrier. In three zinc-blende alloys, an ion's barrier by such long hops was 1.7 to 2.3 times that by short ones, at a composition where it had most of the sites.", "The supercell has 64 atoms and repeats every 10.9 Å, with the crystal's lattice held. The vacancy is made by removing Al³⁺, against a uniform background charge, so no polaron goes with it. A real vacancy may take a lower charge than that. The lattice is r²SCAN's, and HSE06's own could give another barrier. The potential has no notion of charge, so its own energies may be those of another charge.", "In the potential, and before any correction for the cell's size, the limiting hop has a resting place on the way, 0.17 eV below the saddle.", "For comparison, r²SCAN by the DFT code puts the limiting saddle 3.48 eV above the same form of the vacancy, with the same correction for the cell's size, where HSE06 has 3.49.", "On the vacancy and the saddle as r²SCAN had relaxed them, HSE06 found forces of 0.06 and 0.06 eV/Å (rms), for which the change from relaxing, under 0.02 eV, was only estimated.", "Of 3 candidate hops, the potential has a finished band for 2. The search dropped 1 of the 3 beforehand, for lying over about 5 eV halfway or for sliding to another resting place. With no correction for the cell's size, it has the limiting hop's top at 3.68 eV. The lowest hop that this calculation left to the potential is one of 7.72 Å along ⟨110⟩, with its top at 4.90 eV by a path that bows 2.6 Å.", "The potential's own barrier is rough, as any over 3 eV is, since a potential learns few cells that are so squeezed.", "In the supercell the potential has 3.68 eV for the saddle that limits its own easiest path, and on the same structures, with no atom moved, a second potential, PET-OMat, has 3.37 eV."]}, "run_times": {"this_property": ["HSE06 single point, 3 runs: from 11 s (8 atoms, 32 k-points) to 46 s (63 atoms, 1 k-point, charged cell) on 16 vCPUs (AMD EPYC), summing to 1.7 min.", "r²SCAN single point, 5 runs: from 5 s (8 atoms, 32 k-points) to 23 s (63 atoms, 1 k-point, charged cell) on 4 vCPUs (AMD EPYC), summing to 88 s.", "The learned potential PET-MAD, relaxations and nudged elastic bands for a vacancy's hops, then single points of the smaller cell in PET-OMat (63 atoms, at least 2 paths, minima and saddles relaxed again with 319 atoms): 95 min on 16 vCPUs (AMD EPYC).", "The learned potential PET-MAD, finite-difference Hessian to precondition DFT's steps, 2 runs (63 atoms): 52 to 55 s each on 4 vCPUs (AMD EPYC).", "Together these used 26 vCPU-hours."]}}